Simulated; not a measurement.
{"formula": "Sc2ZrCo4Ge4", "space_group": "Immm", "property": "magnetic moments under pressure", "method": {"name": "r²SCAN, from cells of slightly less and more volume with the shape and atoms relaxed, at 0 K", "program": "dft", "known_error": "In our tests of r²SCAN on three strongly magnetic metals, the net moment's fall with pressure was within 12% of the measured one in two of them, but three times too small in YFe₂, and in 29 crystals whose d ln m/d ln V was 1 or more, another meta-GGA found no magnetic order in half, and typically differed by a factor of two in the rest."}, "notes": ["The remaining notes are on the crystal's structure and ground state.", "r²SCAN puts the magnetic metals Cr, Fe and Co too low in energy beside many of their compounds, so one that has been made can seem unstable, most of all where that element is among its competing phases.", "r²SCAN can give a metal moments that are too large, or that the real one lacks, and can choose the wrong order."], "caution": "Some of these results are doubtful; see the notes after them.", "values": {"log_moment_slope_with_log_volume": null, "hydrostatic_bulk_modulus_GPa": 115}, "structure": {"cell": {"a": 3.925, "b": 6.541, "c": 12.913}, "sites": [["Sc", "4i", 0, 0, 0.3727], ["Zr", "2b", 0, 0.5, 0.5], ["Co", "8l", 0, 0.1884, 0.1761], ["Ge", "4g", 0, 0.302, 0], ["Ge", "4j", 0.5, 0, 0.2214]], "relaxed_in": "r²SCAN", "starting_structure": "a calculated one from the Open Quantum Materials Database"}, "ground_state": {"method": "r²SCAN", "program": "dft", "energy_above_hull_meV_per_atom": 20, "magnetic_order": "antiferromagnetic"}, "notes_on_the_results": {"notes": ["With 2% less and more volume (steps of 0.02 in ln V), and the shape and atoms relaxed, in the same magnetic order, the pressure changes by +2.23 and −2.35 GPa, which is a bulk modulus of 115 GPa. Each 1% of volume changes a by 0.45%, b by 0.21% and c by 0.34%.", "The integral of the spin density's size, which is 0.57 μB per atom, changes by −8.17% when squeezed and by +4.72% when stretched. Those make no single slope, as where the spin state changes. The squeezed side alone gives a d ln m/d ln V of 4.09 and the stretched side 2.36, and neither counts as a result.", "The remaining notes are on the crystal's structure and ground state.", "In its magnetic order, a distortion shifts atoms by up to 0.01 Å, which is averaged out in the structure that is given."]}, "run_times": {"this_property": ["r²SCAN relaxation in a fixed cell, 9 runs (22 atoms, 256 k-points, spin-polarised): from 48 s (2 steps) to 4.5 min (4 steps) on 16 vCPUs, summing to 20 min."]}}